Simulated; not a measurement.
{"formula": "MnAuGa", "space_group": "P-6m2", "property": "Mössbauer parameters", "of": {"nucleus": "197Au"}, "method": {"name": "r²SCAN", "program": "dft", "known_error": "Those of linear gold(I) were 11 to 38% too small, and those of square-planar gold(III) up to 1.9 mm/s off, most of all where the measured one is near zero. These runs use the DFT code's usual PAW data, as the ground state did."}, "notes": ["The hyperfine field rests on the calculated magnetic order, leaves out its orbital and dipolar parts, which can be as large, and isn't given as a value. It has hardly been tested at this nucleus, and may be several times off.", "Spin–orbit coupling is left out, which can move the gradients at and beside Au. In our tests it moved some heavy elements' by next to nothing, and Bi's in Bi₂Se₃ by over half.", "The gradients are those of the magnetic state, whose order, uneven filling of the orbitals or slight distortion can give a site a gradient or an asymmetry that the structure's symmetry forbids.", "A range runs over a site's atoms, which the magnetic state makes differ.", "The line was fitted to shifts from −1.47 to +2.45 mm/s, so one outside that range may be further off.", "The remaining notes are on the crystal's structure and ground state.", "r²SCAN can give a metal moments that are too large, or that the real one lacks, and can choose the wrong order.", "r²SCAN's large moments on Mn made several metals' volumes over 5% too large in our tests."], "values": {"sites": {"Au": {"isomer_shift_mm_per_s": null, "quadrupole_splitting_mm_per_s": {"from": 1.52, "to": 1.58}, "Vzz_1e21_V_per_m2": {"from": 14.3, "to": 14.9}, "asymmetry": 0, "Vzz_axis": "along c", "contact_hyperfine_field_T": null}}}, "structure": {"cell": {"a": 4.372, "c": 2.993}, "sites": [["Mn", "1a", 0, 0, 0], ["Au", "1d", "1/3", "2/3", 0.5], ["Ga", "1f", "2/3", "1/3", 0.5]], "relaxed_in": "r²SCAN", "starting_structure": "a calculated one from the Alexandria database"}, "ground_state": {"method": "r²SCAN", "program": "dft", "energy_above_hull_meV_per_atom": 41, "magnetic_order": "antiferromagnetic"}, "notes_on_the_results": {"notes": ["The parameters are for atoms at rest. Velocities are for the γ ray of 77.3 keV. The splitting has the sign of eQVzz, for the ground level's tabulated quadrupole moment Q of +547 mb (Stone, IAEA, INDC(NDS)-0833, 2021).", "At Au the isomer shift comes out as +3.13 to +3.32 mm/s.", "At Au the calculation gives a contact hyperfine field of size 0.0 to 94.5 T.", "By Löwdin's projections in the DFT code, Au's d orbitals hold 9.62 electrons, and dxy + dx²−y² − (dxz + dyz)/2 − dz² is −0.11, with z along the axis of Vzz. These counts move charge from anions to cations, so they compare only between sites with like neighbours, and to about 0.03 electron. A positive imbalance makes Vzz more positive, but uneven p orbitals, which aren't counted, often outweigh it.", "The isomer shift is against a source in Pt, from the density at the nucleus by a straight line that is fitted to the measured shifts of 12 sites. It misses those by nearly a fifth of their range, so the shift isn't given as a value."]}, "run_times": {"this_property": ["r²SCAN single point with electric field gradients (12 atoms, 1,350 k-points, spin-polarised): 9.4 min on 4 vCPUs (Intel Xeon).", "r²SCAN single point with electric field gradients on a coarser k-mesh as a check (12 atoms, 605 k-points, spin-polarised): 96 s on 4 vCPUs (Intel Xeon).", "r²SCAN single point (12 atoms, 1,536 k-points, spin-polarised): 71 s on 16 vCPUs (Intel Xeon).", "Together these used 63 vCPU-minutes."]}}